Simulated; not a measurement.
{"formula": "RbTlMo2O8", "space_group": "P-3m1", "property": "orbital make-up of the electronic states", "method": {"name": "r²SCAN, with Löwdin's projections of the states", "program": "our DFT code", "known_error": "In our tests on 61 crystals, our DFT code and VASP agreed within 0.05 eV on a centre and 1 point on a share nine times in ten, but another choice of orbitals often changes a share by 10 to 60% of itself, and typically moves a centre by 0.1 eV, or by 0.3 for an early metal's d and 0.7 for a metal's p."}, "notes": ["Our DFT code projects the states on free atoms' orbitals, made orthogonal by Löwdin's method, and our own script averages over energy, so counts and shares are approximate.", "A shell's centre is the mean energy of the middle 80% of its filled states, over all its element's atoms, and its marks are the means around their 10% and 90% points. Its count includes its share of the bonds, so a formally empty shell has one too.", "What a shell has below the lowest energy that is counted, as in the 2s bands of N, O and F, is left out, so its count can be short.", "Energies are from the valence-band top, and states are counted down to −12 eV, or −17 for Rb 4p and Tl 6s. A shell may have gaps between its marks, so its centre is a mean and needn't be a level. Weight in a distant band can pull a mark far out, and the centre too.", "The shares of the highest filled and the lowest empty state are means over any states that are degenerate with them. Those within 0.3 eV can differ, since a flatter band nearby can outweigh that state.", "The rest of the states lies in shells that aren't named, such as most elements' outer s, or in no orbital, as between the atoms. Most metals' empty p shells aren't projected on, so their neighbours' counts and shares take in part of that weight.", "These states are calculated without spin–orbit coupling, which would split Rb 4p and Tl 6p.", "The remaining notes are on the crystal's structure and ground state.", "In a wide-gap oxide of Ti, V, Nb, Ta, Mo or W, the gap in r²SCAN is typically 0 to 15% below the measured edge of absorption, by our tests."], "structure": {"cell": {"a": 5.929, "c": 7.673}, "sites": [["Rb", "1a", 0, 0, 0], ["Tl", "1b", 0, 0, 0.5], ["Mo", "2d", "1/3", "2/3", 0.2482], ["O", "2d", "1/3", "2/3", 0.0243], ["O", "6i", 0.1686, 0.8314, 0.3201]], "relaxed_in": "r²SCAN", "starting_structure": "a calculated one from the Alexandria database"}, "values": {"filled_shells": {"Rb 4p": {"electrons_per_atom": 6.0, "centre_eV": -7.79, "lower_mark_eV": -7.8, "upper_mark_eV": -7.7}, "Tl 6s": {"electrons_per_atom": 0.7, "centre_eV": -5.62, "lower_mark_eV": -5.7, "upper_mark_eV": -3.5}, "Tl 6p": {"electrons_per_atom": 0.6, "centre_eV": -3.4, "lower_mark_eV": -4.2, "upper_mark_eV": -1.0}, "Mo 4d": {"electrons_per_atom": 3.4, "centre_eV": -3.13, "lower_mark_eV": -4.3, "upper_mark_eV": -2.4}, "O 2p": {"electrons_per_atom": 4.8, "centre_eV": -1.5, "lower_mark_eV": -4.0, "upper_mark_eV": -0.2}}, "shares_within_0.3_eV_of_the_valence_band_top_percent": {"O 2p": 98, "the rest": 2}, "shares_within_0.3_eV_of_the_conduction_band_bottom_percent": {"Tl 6s": 36, "Mo 4d": 25, "O 2p": 21, "the rest": 17}, "shares_of_the_highest_filled_state_percent": {"O 2p": 99, "the rest": 1}, "shares_of_the_lowest_empty_state_percent": {"Tl 6s": 35, "Mo 4d": 28, "O 2p": 21, "the rest": 15}}, "ground_state": {"method": "r²SCAN", "program": "our DFT code", "energy_above_hull_meV_per_atom": 17, "magnetic_order": "none"}, "notes_on_the_results": {"notes": ["The highest energy at which Rb 4p holds most of the states is −7.70 eV, and the next band begins 2.00 eV above that.", "The remaining notes are on the crystal's structure and ground state.", "The crystal lies 17 meV per atom above another structure of this formula, one built by analogy with a form of RbYMo₂O₈, in space group Pbcn."]}, "run_times": {"this_property": ["Our DFT code, r²SCAN single point with density of states (12 atoms, 100 k-points, 968-point k-mesh for the density of states): 12 s on 16 vCPUs (Intel Xeon)."]}}